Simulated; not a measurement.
{"formula": "SbBr3", "space_group": "Pnma", "property": "Mössbauer parameters", "of": {"nucleus": "121Sb"}, "method": {"name": "r²SCAN+rVV10", "program": "dft", "known_error": "In our tests its isomer shifts missed 16 measured ones by 0.5 mm/s on average, and its quadrupole couplings missed 83 measured ones of various elements, three of them Sb's, by 10% in the median."}, "notes": ["The parameters are for atoms at rest. Velocities are for the γ ray of 37.13 keV. The coupling is eQVzz, for the ground level's tabulated quadrupole moment Q of −543 mb (Stone, IAEA, INDC(NDS)-0833, 2021).", "The isomer shift is against InSb, from the density at the nucleus by a straight line that is fitted to the measured shifts of 16 sites. In our tests that line put InSb itself at +0.47 mm/s, and not at zero. How well it ranks similar crystals hasn't been tested.", "Spin–orbit coupling is left out, which can move the gradients at and beside Sb. In our tests it moved some heavy elements' by next to nothing, and Bi's in Bi₂Se₃ by over half.", "The remaining notes are on the crystal's structure and ground state.", "A real form can lie above another if it is made at high pressure or temperature. DFT can also misrank two forms, as r²SCAN puts rutile above anatase, and hcp Co above bcc.", "In a crystal of molecules, the gap in r²SCAN+rVV10 was typically 35 to 45% narrower than by G₀W₀ in our tests.", "With spin–orbit coupling a gap in r²SCAN+rVV10 is usually too narrow, so it needn't be nearer the real one than the gap without."], "values": {"sites": {"Sb": {"isomer_shift_mm_per_s": -6.02, "quadrupole_coupling_mm_per_s": 8.98, "Vzz_1e21_V_per_m2": -20.5, "asymmetry": 0.21, "Vzz_axis": "at 59° to its shortest bond (to Br)"}}}, "structure": {"cell": {"a": 8.123, "b": 9.77, "c": 6.698}, "sites": [["Sb", "4c", 0.0147, 0.25, 0.023], ["Br", "4c", 0.4328, 0.25, 0.8423], ["Br", "8d", 0.185, 0.5645, 0.8588]], "relaxed_in": "r²SCAN+rVV10", "starting_structure": "a measured one from the Crystallography Open Database"}, "ground_state": {"method": "r²SCAN+rVV10", "program": "dft", "energy_above_hull_meV_per_atom": 6, "magnetic_order": "none"}, "notes_on_the_results": {"notes": ["By Löwdin's projections, Sb's valence shell holds 1.87 s and 2.23 p electrons, of which the p orbital along the axis of Vzz holds 0.88 electrons, and the two across it 0.67 each on average. These counts move charge from anions to cations, so they compare only between sites with like neighbours, and to about 0.03 electron. In our tests such counts followed large changes of a gradient, but not always those of about 10%. In a few test crystals an s electron was worth about −19 mm/s of shift, and a p electron +1.", "The remaining notes are on the crystal's structure and ground state.", "The crystal lies 6 meV per atom above another structure of this formula, one from our own calculations in space group P2_1/c."]}, "run_times": {"this_property": ["r²SCAN+rVV10 single point with electric field gradients (16 atoms, 72 k-points): 9 s on 16 vCPUs (AMD EPYC).", "r²SCAN+rVV10 single point (16 atoms, 72 k-points): 12 s on 16 vCPUs (AMD EPYC).", "Together these used 5.6 vCPU-minutes."]}}